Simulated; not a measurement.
{"formula": "CrFeSi", "space_group": "Cmmm", "property": "plasma frequency and Fermi velocity", "method": {"name": "r²SCAN", "program": "The DFT code and BoltzTraP2 26.3.1", "known_error": "In our tests on 28 metals, its plasma frequencies missed the measured ones by 13% in the median and were mostly too high, most of all in the magnets Fe and FeSn, at 1.7 and 2.6 times the measured."}, "notes": ["BoltzTraP2 interpolated the bands from 700 irreducible k-points. The sums over the Fermi surface are at 300 K, without spin–orbit coupling. The plasma frequency is Drude's, unscreened. All electrons are taken to have one mean free path λ, which isn't calculated. Correlations that make electrons heavier are left out.", "These are the figures of the magnetic order that is given, and can change much with that order.", "The remaining notes are on the crystal's structure and ground state.", "r²SCAN puts the magnetic metals Cr, Fe and Co too low in energy beside many of their compounds, so one that has been made can seem unstable, most of all where that element is among its competing phases.", "r²SCAN can give a metal moments that are too large, or that the real one lacks, and can choose the wrong order."], "structure": {"cell": {"a": 3.822, "b": 12.009, "c": 2.88}, "sites": [["Cr", "2a", 0, 0, 0], ["Cr", "2c", 0.5, 0, 0.5], ["Fe", "4i", 0, 0.3294, 0], ["Si", "4j", 0, 0.169, 0.5]], "relaxed_in": "r²SCAN", "starting_structure": "a calculated one from the Alexandria database"}, "values": {"plasma_frequency_eV": 2.41, "rms_fermi_velocity_1e5_m_per_s": 2.32, "resistivity_times_mean_free_path_1e-16_ohm_m2": 23.9, "lowest_plasma_frequency_eV": 0.95, "highest_plasma_frequency_eV": 3.28, "resistivity_times_mean_free_path_along_best_axis_1e-16_ohm_m2": 17.2, "resistivity_times_mean_free_path_along_worst_axis_1e-16_ohm_m2": 83.8}, "ground_state": {"method": "r²SCAN", "program": "dft", "energy_above_hull_meV_per_atom": 106, "magnetic_order": "antiferromagnetic"}, "notes_on_the_results": {"notes": ["The plasma frequency is 3.28 eV along a, 2.38 along c and 0.95 along b, with a root mean square of 2.41. On their own k-mesh, these sums have 0.45 states per eV and atom at the Fermi level.", "The resistivity times λ is 17.2 × 10⁻¹⁶ Ω m² along a, 17.9 along c and 83.8 along b, with a harmonic mean of 23.9."]}, "run_times": {"this_property": ["r²SCAN single point with band energies, 6 runs (12 atoms, 648 k-points, spin-polarised): from 22 s (bands at 320 k-points) to 44 s (bands at 350 k-points) on 16 vCPUs, summing to 2.9 min.", "BoltzTraP2, band interpolation and Boltzmann transport, 3 runs (12 atoms, 16 bands): from 7 s (118 irreducible k-points) to 10 s (700 irreducible k-points) on 4 vCPUs (AMD EPYC), summing to 25 s.", "Together these used 48 vCPU-minutes."]}}